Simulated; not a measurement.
{"formula": "Mn3Cr2Ge3O12", "space_group": "Ia-3d", "property": "dielectric response", "method": {"name": "r²SCAN+U (U = 1.7 eV on Mn and 1 eV on Cr) finite displacements for the vibrations and the Born charges, by forces and Berry phases, and HSE06 perturbation theory for the electronic permittivity, at 0 K, in its magnetic order", "program": "dft", "known_error": "In our tests of this method on magnetic insulators in which HSE06 gave a value, most of them with a U, the electronic permittivity was typically 5% from the measured one (12 crystals, whose mean errors reached 10%), and the static one typically 7% (15, many measured at room temperature, whose mean errors reached 21%)."}, "notes": ["Perturbation theory here doesn't take r²SCAN with spin, so the electronic permittivity is HSE06's, on the same structure.", "The indices and the reflectance, at normal incidence, hold well below the gap and above the vibrations, and the polarisability is by Clausius and Mossotti's relation.", "Tensors have x along a and y in the plane of a and b, and a Born tensor is that of the atom at its site's listed position, with a row for each direction of the field.", "The listed frequencies are harmonic, at Γ and transverse, with each degenerate set given once. Stability away from Γ wasn't calculated.", "The remaining notes are on the crystal's structure and ground state.", "In our tests on oxides, the gap in r²SCAN with a U missed measured ones by 0.5 eV on average, and was about as often too wide as too narrow.", "r²SCAN+U can choose the wrong magnetic order, or give one to a crystal that really has none."], "values": {"static_permittivity": 13.6, "electronic_permittivity": 3.91, "ionic_permittivity": 9.66, "refractive_index": 1.98, "principal_refractive_indices": [1.976, 1.976, 1.976], "birefringence": 0.0, "reflectance_below_the_gap": 0.108, "electronic_polarisability_Å3_per_formula_unit": 25.7, "static_permittivity_tensor": [[13.6, 0, 0], [0, 13.6, 0], [0, 0, 13.6]], "electronic_permittivity_tensor": [[3.91, 0, 0], [0, 3.91, 0], [0, 0, 3.91]], "born_charges_e": [{"site": "Mn", "mean": 2.54, "tensor": [[2.62, 0, 0], [0, 2.5, 0.14], [0, 0.14, 2.5]]}, {"site": "Cr", "mean": 3.27, "tensor": [[3.27, -0.24, 0.01], [0.01, 3.27, -0.24], [-0.24, 0.01, 3.27]]}, {"site": "Ge", "mean": 3.45, "tensor": [[3.74, 0, 0], [0, 3.3, -0.31], [0, 0.31, 3.3]]}, {"site": "O", "mean": -2.04, "tensor": [[-1.84, 0.02, -0.43], [0.09, -1.61, 0.01], [-0.52, 0.06, -2.67]]}], "infrared_active_frequencies_cm-1": [90, 91, 118, 152, 182, 236, 243, 284, 305, 349, 378, 423, 480, 512, 687, 711, 759], "permittivity_that_each_adds": [1.63, 0.5, 1.61, 0.09, 0.12, 1.88, 0.08, 0.79, 0.11, 0.16, 0.95, 0.0, 0.73, 0.02, 0.42, 0.46, 0.1], "other_optical_frequencies_cm-1": [95, 101, 107, 115, 117, 128, 129, 134, 138, 143, 145, 148, 149, 170, 170, 184, 205, 214, 216, 220, 228, 233, 238, 242, 244, 244, 249, 256, 261, 265, 269, 285, 293, 301, 304, 306, 310, 318, 318, 324, 337, 362, 365, 368, 396, 407, 413, 415, 417, 420, 424, 441, 444, 447, 475, 489, 495, 499, 502, 503, 520, 541, 598, 695, 711, 717, 729, 739, 742, 766, 774, 780, 792, 794, 797, 797, 806, 816, 835, 845], "highest_polar_longitudinal_frequency_cm-1": 824}, "structure": {"cell": {"a": 12.048}, "sites": [["Mn", "24c", 0.125, 0, 0.25], ["Cr", "16a", 0, 0, 0], ["Ge", "24d", 0.375, 0, 0.25], ["O", "96h", 0.03, 0.0532, 0.6527]], "relaxed_in": "r²SCAN+U (U = 1.7 eV on Mn and 1 eV on Cr)", "starting_structure": "a measured one from the Crystallography Open Database"}, "ground_state": {"method": "r²SCAN+U", "program": "dft", "energy_above_hull_meV_per_atom": 10, "magnetic_order": "ferromagnetic"}, "notes_on_the_results": {"notes": ["Of the 9.66 that the ions add to the mean permittivity, 1.88 comes from the vibration at 236 cm⁻¹ (kinetic energy 40% O, 29% Mn and 24% Ge), 1.63 from that at 90 cm⁻¹ (75% Mn, 12% O and 10% Cr) and 1.61 from that at 118 cm⁻¹ (70% Mn and 19% Ge). The polar vibrations' mean frequency, weighted by what each adds and taken over inverse squares, is 147 cm⁻¹.", "The lowest optical vibration's kinetic energy is 75% Mn, 12% O and 10% Cr, and the highest one's 86% O and 14% Ge.", "The structure's symmetry forbids piezoelectricity.", "For comparison, the crystal was relaxed again and calculated wholly in PBEsol, with a U of 2.8 eV on Cr and 3.9 eV on Mn. Its volume there is the same. Its gap on the k-mesh is then 1.90 eV. That gives a mean electronic permittivity of 4.57 and a static one of 14.1, with the lowest vibration at 88 cm⁻¹. That relaxation, and any run in PBEsol with phonons or Berry phases, count in this record's times, but not in its values."]}, "run_times": {"this_property": ["r²SCAN+U finite-difference Γ-point phonons with their ground state (80 atoms, 3×3×3 k-mesh, spin-polarised): 21 min on 16 vCPUs (AMD EPYC).", "r²SCAN+U single point with Berry-phase polarisation, 12 runs (80 atoms, 3×3×3 k-mesh, spin-polarised): 35 s to 3.2 min each on 16 vCPUs (AMD EPYC), summing to 28 min.", "HSE06 single point (80 atoms, 2×2×2 k-mesh, spin-polarised): 1.8 min on 16 vCPUs (AMD EPYC).", "HSE06 DFPT permittivity and Born charges with their ground state (80 atoms, 2×2×2 k-mesh, further k-points of its own for the field's response, spin-polarised): 16 min on 32 vCPUs (AMD EPYC).", "PBEsol+U single point, 2 runs (80 atoms, spin-polarised): 16 s (3×3×3 k-mesh) and 36 s (4×4×4 k-mesh) on 16 vCPUs (AMD EPYC).", "PBEsol+U relaxation (80 atoms, 3×3×3 k-mesh, spin-polarised, 6 steps): 23 s on 16 vCPUs (AMD EPYC).", "PBEsol+U single point with band energies, 3 runs (80 atoms, 4×4×4 k-mesh, spin-polarised): from 34 s (bands at 2 k-points) to 52 s (bands at 8 k-points) on 16 vCPUs (AMD EPYC), summing to 2.2 min.", "PBEsol+U DFPT Γ-point phonons, permittivity and Born charges with their ground state (80 atoms, 3×3×3 k-mesh, further k-points of its own for the field's response, spin-polarised): 15 min on 16 vCPUs (AMD EPYC).", "Together these used 27 vCPU-hours."]}}